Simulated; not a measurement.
{"formula": "MnSnI4", "space_group": "C2/m", "property": "magnetic ground state among collinear orders", "method": {"name": "r²SCAN+U+rVV10 (U = 1.7 eV on Mn)", "program": "dft", "known_error": "On oxides and halides with a U in our tests, it told rightly whether a magnet has a net moment or is an antiferromagnet in 158 of 184, missed measured ordered moments by 0.3 μB on average, and gave an order to 10 of 11 that really have none. Its competing phases and elements may have used any of our builds. Put on one zero, their energies agreed within 0.13 meV per atom in nine of ten, but about one magnetic run in fifty ended in another state."}, "notes": ["The moments are spins alone, and a site's is that within a sphere whose radius is about 0.4 of its atom's shortest bond.", "A label such as I2 counts that element's sites, in the structure's order.", "The values with spin–orbit coupling rest on a further run, with no atom moved and the spins started along c. All the others leave it out.", "In our tests on five chlorides and bromides, the gap in r²SCAN with a U was up to 1.5 eV too narrow.", "With spin–orbit coupling a gap in r²SCAN+U+rVV10 is usually too narrow, so it needn't be nearer the real one than the gap without."], "caution": "Some of these results are doubtful; see the notes after them.", "values": {"magnetic_order": "antiferromagnetic", "kind_of_order_is_decided_in_this_method": true, "net_moment_μB_per_formula_unit": 0.0, "site_moments_μB": {"Mn": [4.64, -4.64], "I2": [0.03, -0.03]}, "with_spin_orbit": {"sizes_of_spin_moments_μB": {"Mn": 4.64}}, "without_it_on_the_same_k_points": {"sizes_of_spin_moments_μB": {"Mn": 4.64}}, "list_of_orders": [{"order": "the ground state's order (spins opposed in none of the Mn–Mn pairs at 4.28 Å, all at 7.63 Å and all at 8.11 Å)", "energy_meV_per_magnetic_atom": -1.1}, {"order": "spins opposed in none of the Mn–Mn pairs at 4.28 Å, all at 7.63 Å and none at 8.11 Å", "energy_meV_per_magnetic_atom": -1.0}, {"order": "spins opposed in none of the Mn–Mn pairs at 4.28 Å, none at 7.63 Å and all at 8.11 Å", "energy_meV_per_magnetic_atom": -0.8}, {"order": "parallel spins", "energy_meV_per_magnetic_atom": 0}, {"order": "spins opposed in all of the Mn–Mn pairs at 4.28 Å, none at 7.63 Å and half at 8.11 Å", "energy_meV_per_magnetic_atom": 0.2}]}, "structure": {"cell": {"a": 15.634, "b": 4.283, "c": 7.627, "beta": 117.96}, "sites": [["Mn", "2a", 0, 0, 0], ["Sn", "2d", 0, 0.5, 0.5], ["I", "4i", 0.1283, 0, 0.8179], ["I", "4i", 0.3772, 0, 0.7316]], "relaxed_in": "r²SCAN+U+rVV10 (U = 1.7 eV on Mn)", "starting_structure": "a calculated one, made by putting other elements into a structure from the Materials Project or the Crystallography Open Database and relaxing it with the learned potential PET-OMat"}, "ground_state": {"method": "r²SCAN+U+rVV10", "program": "dft", "energy_above_hull_meV_per_atom": 16}, "notes_on_the_results": {"notes": ["By their coarse meshes of k-points, the list's energies can be several meV off.", "Spins are parallel out to 4.28 Å, and opposed in all of the Mn–Mn pairs at 7.63 Å and in all at 8.11 Å.", "This is the lowest state found from ten collinear starts. The list's distances and energies, per Mn, are from rougher runs with fewer k-points, on the structure relaxed from parallel spins. With the full k-points, and relaxed only where that promised a gain, this state lies 1.1 meV per Mn below parallel spins. Relaxing this order promised next to no gain, so its structure is the one to which the parallel start relaxed. The list leaves out further states, from +0.4 up."]}}